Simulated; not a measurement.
{"formula": "AlAs", "space_group": "F-43m", "property": "relaxed structure and ground state", "method": {"name": "PBE", "program": "dft", "in_general": "The crystal is relaxed with density functional theory in a plane-wave PAW code, using PBE, a GGA functional, with spin. DFT starts from a learned potential's guess (PET-MAD or PET-OMat) where that lies near the starting structure, and from the starting structure too where the guess goes far. A few collinear magnetic orders are tried wherever a moment survives, and the relaxation keeps the starting symmetry unless such an order lowers it. All this is at 0 K, for perfectly ordered crystals, without zero-point energy, spin–orbit coupling, a Hubbard U or long-range dispersion forces."}, "structure": {"cell": {"a": 5.728}, "sites": [["Al", "4a", 0, 0, 0], ["As", "4c", 0.25, 0.25, 0.25]], "relaxed_in": "PBE", "starting_structure": "a measured one from the Crystallography Open Database", "before_relaxation": {"space_group": "F-43m", "cell": {"a": 5.661}, "sites": [["Al", "4a", 0, 0, 0], ["As", "4c", 0.25, 0.25, 0.25]]}}, "values": {"volume_Å3_per_atom": 23.5, "density_g_per_cm3": 3.6, "formation_energy_eV_per_atom": -0.488, "band_gap_eV": 1.5, "least_direct_gap_eV": 1.77, "magnetic_order": "none"}, "measured": ["Measured at an unlisted temperature: a = 5.661 Å (Leszczynski et al., Crystal Research and Technology 27, 97, 1992; COD 1540257). The relaxed volume is 3.6% larger."], "notes_on_the_results": {"notes": ["Relaxed AlAs: space group F-43m, 2 atoms in the primitive cell, 23.50 Å³ per atom, 3.60 g/cm³", "Neighbours: Al has 4 As at 2.48 Å [AlAs₄ tetrahedron]. As has 4 Al at 2.48 Å.", "Formation energy: −0.488 eV per atom, from fcc Al (space group Fm-3m) and grey As (space group R-3m).", "Magnetism: no moments survive from a start with parallel spins.", "Band gap (PBE): 1.50 eV, indirect, from Γ to X. The least direct gap is 1.77 eV, at Γ."]}, "run_times": {"this_calculation": ["PBE single point, 2 runs (2 atoms): 1 s (6×6×6 k-mesh, spin-polarised) and 4 s (9×9×9 k-mesh) on 4 vCPUs (Intel Xeon).", "PBE relaxation (2 atoms, 6×6×6 k-mesh, 4 steps): 2 s on 4 vCPUs (Intel Xeon).", "PBE single point with band energies, 4 runs (2 atoms, 6×6×6 k-mesh): from 1 s (bands at 11 k-points) to 4 s (bands at 12 k-points) on 4 vCPUs (Intel Xeon), summing to 12 s.", "Together these used 76 vCPU-seconds."]}}